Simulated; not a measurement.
{"fragment": "Ir(EtCp)(chd)", "formula": "IrC13H17", "covered_by": "CO*, 14 in the cell, or 7.7 a nm²", "abbreviations": {"EtCp": "ethylcyclopentadienyl, C7H9", "chd": "1,3-cyclohexadiene, C6H8"}, "face": "Ir(211)", "about": "Part of a network of reactions for the thermal atomic layer deposition of Ir on itself. The slab was cut from the crystal at rev-vdW-DF2's lattice (a = 3.859 Å), and is 8.5 Å thick, with its lowest 50% of atoms held. It has (111) terraces three atoms wide, between (100) steps. In rev-vdW-DF2's tests of this slab with Cl, CO and an adatom, a finer k-mesh than the energies' moved an energy of adsorption by up to 0.008 eV (0.4%), a wider cell (where the site was the same) by 0.009 eV (0.5%), and more held layers by 0.02 eV (1.2%), where the percentages are of those energies' mean size.", "method": "Plane-wave PAW DFT in our DFT code. rev-vdW-DF2 made the structures and vibrations, from starts that learned potentials proposed, and r²SCAN+rVV10, optB88-vdW and RPBE are single points on those structures. optB88-vdW is close kin to rev-vdW-DF2, so their agreement shows little. RPBE has no dispersion, so it binds large fragments too weakly, to the slab and to each other. A star marks what is adsorbed. Energies are electronic, with no zero-point energy unless they say so. PET-MAD ran with D3 dispersion. The slab is Ir120, with its lowest 60 atoms held, in a cell of 1.82 nm² by 30 Å, with a dipole correction. Its k-mesh is 2×2 shifted for structures and 2×2 shifted for energies, which are extrapolated from a Gaussian smearing of 0.2 eV. Each energy had a search for lower electronic states. rev-vdW-DF2's also tested for a magnet, and the other methods have spin only where it found one. In a bond or a structure the slab's atoms are marked (s) and the layer's (l), and z is from the slab's highest atom under the layer alone. Atoms count as bonded within 1.22 times the sum of their covalent radii plus 0.1 Å, and hollows of different stacking aren't told apart. Wavenumbers are with the slab held still, so by the reduced mass the stretch of a bond to one of its atoms is too low, by up to about half where that atom is much the lighter. The layer is held still too, so the stretch of a heavy atom's bond to one of its light atoms can be several times too low. The layer's copies are spectators, and whatever the equation names is added to them. Every structure has that same count, which stay whole on the slab but are arranged anew, and its energy is taken against the layer alone, as its own search arranged it, which needn't be the lowest way. What is added can squeeze the spectators into the rest of a small cell, which can cost more than on a wide face at this coverage. Only a metal atom that is added, bare or in a complex, may bond to spectators, and not if one of its ligands is their like. Any other bond to one counts as another species, and so as another step. Whether such a layer would form, or last at a process's temperature, isn't tested here.", "the_layer_alone_in_rev-vdW-DF2": {"copies_by_their_bonds": {"C to 1 Ir": 14}}, "known_errors": ["Against 9 binding energies of H, O and small molecules on Ru, Rh and Ir, derived from measurements, the mean absolute error was 0.33 eV (29% of the mean size) in rev-vdW-DF2, 0.49 (43%) in r²SCAN+rVV10, 0.33 (29%) in optB88-vdW and 0.29 (25%) in RPBE. In rev-vdW-DF2, all of them were too strong. RPBE's error is mostly that of NH₃ and two alkanes, which it binds too weakly or not at all. In rev-vdW-DF2, 7 differences between them of over 0.2 eV (0.61 on average) were 25% off, and 100% had the right sign. So rev-vdW-DF2 missed our pass mark (0.2 eV and 25%, with differences under 50% off and 85% right in sign). Trends between faces are barely tested. No measured case had a halogen, a precursor or a large ligand, or was on Mo or a compound.", "In all 26 whole reactions that were checked against tabulated enthalpies (of metal halides, carbonyls and RuO₄), all four methods put the way from the gaseous precursor to the film too far uphill, by a mean 1.6 to 1.9 eV a molecule (47% to 57% of the mean size). Their spread doesn't show this error, and how it's shared among the steps is unknown.", "That check is of clean faces. Among spectators only two values were checked, water's binding among O on Ru and CO's barrier to burning among O on Rh (with 0.44 of a layer, against the measured 0.5), and the mean absolute error was 0.18 eV (20% of the mean size) in rev-vdW-DF2, 0.33 (37%) in r²SCAN+rVV10, 0.18 (21%) in optB88-vdW and 0.27 (30%) in RPBE. These are too few for a pass.", "A lower arrangement may exist. A fragment that is no step's reactant has seldom had such a start.", "Of 161 random states and tops on covered faces, a search twice as long from another seed found one lower by over 0.1 eV for 29 (18%), by 1.12 eV at most, and only a higher one for 25. It found one for 1 of the 2 that had none.", "In 14 random cases with no spin in the narrower cells, VASP's r²SCAN+rVV10 gave the saddles' heights over their two ends within 0.008 eV of this program's on average (1.0% of their mean size), and 0.04 eV at worst."], "search": "The learned potential PET-MAD relaxed 56 starts, and then 48 changes to the lowest. The starts brought the free molecule down onto the layer or into a hole in it, or took its poses from the clean face, so a lower form may lie behind a barrier. Another learned potential relaxed the lowest again. DFT relaxed 5 of the proposed structures. The given state is from one that was taken from the path of a step.", "reaction": "Ir(EtCp)(chd)(g) → Ir(EtCp)(chd)*", "its_energy_eV": {"covered": {"rev-vdW-DF2": -2.48, "r²SCAN+rVV10": -3.25, "optB88-vdW": -2.42, "RPBE": 2.66, "range": "5.91 eV, 219% of their mean size (0.83 eV without RPBE)", "signs": "differ, but only by RPBE's"}, "clean": {"rev-vdW-DF2": -4.97, "r²SCAN+rVV10": -5.69, "optB88-vdW": -4.84, "RPBE": -1.91}}, "rise_from_the_clean_face_eV": {"rev-vdW-DF2": 2.49, "r²SCAN+rVV10": 2.43, "optB88-vdW": 2.42, "RPBE": 4.57, "range": "2.15 eV, 72% of their mean size (0.07 eV without RPBE)", "signs": "agree"}, "entrance": "PET-MAD pressed the molecule through the layer onto the slab and lifted it off in several ways, and DFT relaxed only the highest point of the lowest one or two, with the height of its centre held and springs that keep its bonds from stretching far, which can raise it. A point whose layer then moved by over 0.8 Å is passed over, so the easiest way in may be lower. It lay 2.1 Å from the slab, and at 0.08 eV against the free molecule in rev-vdW-DF2. So no clear barrier over the gas was seen, but the potential may hide one further in. In rev-vdW-DF2 it takes 0.7 eV/Å to hold it there, so it's on a steep slope, and the top lies elsewhere. The layer moved by up to 0.5 Å in that relaxation, so a point further in may lie higher.", "in_rev-vdW-DF2": {"bonded": "Ir to 5 Ir; C to 1 Ir (×5)", "bonded_on_the_clean_face": "Ir to 5 Ir; C to 1 Ir (×5)", "bonds_to_the_slab_Å": {"Ir1–Ir(s)": [2.65, 2.68, 2.73, 2.78, 2.85], "C9–Ir(s)": [2.27], "C10–Ir(s)": [2.21], "C14–Ir(s)": [2.12], "C16–Ir(s)": [2.24], "C30–Ir(s)": [2.16]}, "own_bonds_Å": {"C2–C6": 1.54, "C6–C9": 1.5, "C9–C10": 1.44, "Ir1–C12": 2.2, "C10–C12": 1.51, "C12–C14": 1.51, "C9–C16": 1.48, "C14–C16": 1.52, "Ir1–C18": 2.48, "Ir1–C20": 2.15, "C18–C20": 1.42, "Ir1–C22": 2.24, "C20–C22": 1.43, "C22–C24": 1.5, "C24–H26": 1.14, "C24–C27": 1.51, "C18–C30": 1.45, "C27–C30": 1.51}, "bader_charge_e": 0.25, "bader_charges_e": {"Ir1": 0.24, "C2": 0.03, "C6": 0.06, "C9": -0.07, "C10": -0.09, "C12": -0.1, "C14": -0.09, "C16": -0.11, "C18": -0.06, "C20": -0.09, "C22": -0.08, "C24": 0.03, "C27": 0.05, "C30": -0.09}, "work_function_eV": {"the_layer_alone": 6.36, "with_it": 5.38}, "wavenumbers_cm-1": "53 84 100 109 120 136 138 151 192 198 208 226 242 257 263 274 354 375 383 429 440 486 526 546 570 585 616 628 709 741 777 818 822 833 855 878 882 900 903 920 923 953 957 973 977 983 1001 1014 1026 1044 1080 1095 1106 1125 1150 1167 1186 1201 1210 1227 1257 1263 1288 1317 1319 1338 1351 1371 1375 1390 1411 1428 1432 1436 1444 1452 2439 2861 2892 2939 2960 2993 2995 3000 3008 3020 3045 3083 3088 3103 3108 3134 3160", "to_the_nearest_spectators_Å": ["H7–O(l) 2.27", "H31–C(l) 2.30", "H11–C(l) 2.30"], "structure_Å": "Ir1 0.00 0.00 0.83; C2 4.48 -0.70 4.56; H3 5.22 -0.62 5.37; H4 3.86 -1.58 4.76; H5 3.84 0.19 4.60; C6 5.21 -0.81 3.21; H7 5.91 -1.66 3.24; H8 5.81 0.10 3.04; C9 4.20 -1.01 2.12; C10 3.17 -0.05 1.82; H11 3.17 0.92 2.30; C12 1.85 -0.78 1.72; H13 1.56 -0.88 2.79; C14 2.29 -2.15 1.26; H15 1.57 -2.94 1.49; C16 3.72 -2.35 1.75; H17 3.93 -3.17 2.45; C18 -1.35 1.44 2.32; H19 -1.04 2.48 2.26; C20 -0.42 0.52 2.88; H21 0.47 0.88 3.39; C22 -0.76 -0.86 2.75; H23 -0.07 -1.60 3.16; C24 -2.20 -1.29 2.75; H25 -2.35 -2.07 3.51; H26 -2.44 -1.88 1.80; C27 -3.19 -0.16 2.89; H28 -4.19 -0.48 2.57; H29 -3.27 0.11 3.96; C30 -2.75 1.09 2.16; H31 -3.43 1.92 2.37; Ir(s) -0.36 1.50 -1.48; Ir(s) 0.21 -1.18 -1.53; Ir(s) 2.05 0.62 -0.85; Ir(s) -2.52 1.06 0.01; Ir(s) -1.96 -1.57 -0.10; Ir(s) 4.41 -0.22 0.01; Ir(s) 2.61 -2.05 -0.83; Ir(s) 4.99 -2.89 -0.02; O(l) 7.34 -1.66 1.47; C(l) -2.77 4.04 1.77; C(l) 4.68 2.55 1.72"}, "doubts": ["Some of these results are doubtful; see the notes after them."], "notes_on_the_results": {"doubts": ["Ir(EtCp)(chd)* has a ring that lies on the surface, and holds its Ir by only one carbon, so it's well on the way to splitting.", "Ir(EtCp)(chd)* on the clean face has a ring that lies on the slab, and holds its Ir by only one carbon, so it's well on the way to splitting."]}, "run_times": ["a search for a fragment's layers with the learned potential PET-MAD (196 atoms): 5,091 s on 16 vCPUs (AMD EPYC).", "anneals by molecular dynamics, and relaxations with a learned potential, and not DFT (148 atoms): 40 s on one shared H100.", "relaxations with a learned potential, and not DFT, 2 runs (148 to 179 atoms): 1 to 2 s each on one shared H100.", "rev-vdW-DF2 relaxation of a slab in our DFT code, 9 runs (148 to 179 atoms): 504 to 2,194 s each on 16 vCPUs (AMD EPYC, AMD EPYC 9755, Intel Xeon).", "rev-vdW-DF2 single point on a slab in our DFT code, with a search for lower electronic states, 4 runs (148 to 179 atoms): 193 to 2,041 s each on 16 vCPUs (AMD EPYC, AMD EPYC 9755, Intel Xeon).", "a search for a fragment's poses with the learned potential PET-MAD (151 atoms): 2,101 s on 16 vCPUs (AMD EPYC).", "a search for a fragment's poses among spectators with the learned potential PET-MAD (179 atoms): 3,012 s on 16 vCPUs (Intel Xeon).", "r²SCAN+rVV10 single point on a slab in our DFT code, with a search for lower electronic states, 3 runs (148 to 179 atoms): 357 to 1,312 s each on 16 vCPUs (AMD EPYC, AMD EPYC 9755, Intel Xeon).", "optB88-vdW single point on a slab in our DFT code, with a search for lower electronic states, 3 runs (148 to 179 atoms): 163 to 304 s each on 16 vCPUs (AMD EPYC, AMD EPYC 9755, Intel Xeon).", "RPBE single point on a slab in our DFT code, with a search for lower electronic states, 3 runs (148 to 179 atoms): 79 to 219 s each on 16 vCPUs (AMD EPYC, AMD EPYC 9755).", "rev-vdW-DF2 force constants of an adsorbate by finite differences in our DFT code, 6 runs (179 atoms): 2,620 to 4,671 s each on 16 vCPUs (AMD EPYC 9755, Intel Xeon 6975P-C).", "rev-vdW-DF2 relaxation with a molecule's height held in our DFT code, with the learned potential PET-MAD choosing the steps, 2 runs (179 atoms): 1,555 to 2,993 s each on 16 vCPUs (Intel Xeon).", "a run of our DFT code that needed more memory (179 atoms): 1,397 s on 16 vCPUs (Intel Xeon).", "rev-vdW-DF2 single point on a slab in our DFT code, with a search for lower electronic states (179 atoms): 958 s on 32 vCPUs (Intel Xeon)."]}